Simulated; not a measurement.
{"formula": "Mg3In3Sn", "space_group": "P6_3/m", "property": "Bader charges", "method": {"name": "r²SCAN, with Bader's analysis of the density", "program": "our DFT code", "known_error": "In our tests on over 100 crystals, our DFT code's and VASP's mean charges of an element differed by 0.01 e in the median, and by about 0.3 e at most, in perchlorates, where our DFT code's match a calculation with all the electrons."}, "notes": ["A Bader charge is not an oxidation state: in a salt it's usually smaller, and in an alloy it also counts how the atoms share the space.", "Our own script averages the atoms' charges, and gives any maximum of the density on a bond between two like atoms of a non-metal or metalloid to those atoms.", "Electrons between the atoms, as in an electride, count as an atom's unless the density has a maximum there.", "The values leave out spin–orbit coupling."], "values": {"mean_charges_e": {"Mg": 1.17, "In": -0.95, "Sn": -0.63}, "mean_basin_volumes_Å3": {"Mg": 11.3, "In": 34.7, "Sn": 31.6}}, "structure": {"cell": {"a": 8.414, "c": 5.53}, "sites": [["Mg", "6h", 0.0478, 0.24, 0.25], ["In", "6h", 0.4632, 0.3651, 0.25], ["Sn", "2c", "1/3", "2/3", 0.25]], "relaxed_in": "r²SCAN", "starting_structure": "a calculated one from the Alexandria database"}, "ground_state": {"method": "r²SCAN", "program": "our DFT code", "energy_above_hull_meV_per_atom": 142, "magnetic_order": "none"}, "run_times": {"this_property": ["Our DFT code, r²SCAN single point with Bader charges (14 atoms, 324 k-points): 16 s on 16 vCPUs (Intel Xeon)."]}}